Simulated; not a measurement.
{"property": "binding energies and charge levels of a defect pair", "host": "4H-SiC", "formula": "SiC", "space_group": "P6_3mc", "defect": "Ge on a site of Si next to vanadium (V, which isn't a vacancy) on a site of Si", "symbol": "Ge_Si–V_Si", "method": "The defects' values and the gaps are calculated by DFT, and not measured. The main ones are the hybrid HSE06's, with r²SCAN's beside them where those were obtained. The program is the DFT code (and for some runs version 0.2.0), a plane-wave PAW code, at 420 eV, with one mean-value k-point in each supercell. In every functional the cell is held at r²SCAN's lattice, and the host's sites and the distances between them are r²SCAN's. At each charge r²SCAN relaxed many starts in the small cell (sites, bonds made or broken, spins and random moves), and the best of those in the main cell. HSE06 then relaxed the best few at the charges that might be stable, with further starts where a carrier might settle on one atom. In the main cell the lowest states' energies add r²SCAN's change from that k-point to a 2×2×2 mesh. Charged cells have Kumagai and Oba's correction (Phys. Rev. B 89, 195205), by our own code, with the static permittivity. Band edges are the perfect crystal's in the same functional, a hybrid's from a coarse mesh plus r²SCAN's change to a fine one, and they aren't shifted to the measured gap. As a check of the size, r²SCAN's lowest structures were relaxed again in the large cell. There is no spin–orbit coupling, dispersion term or vibrational energy. Each run's spin is collinear and fixed. Open shells with no net spin were tried only on dangling bonds in a covalent crystal, or where some moments had turned over by themselves. Holes on separate anions were mostly tried only with parallel spins, so their net spin is undecided.", "known_error": "Against 60 measured levels of pairs, most of them in Si and none a deep one in an oxide, this method's HSE06 missed by 0.09 eV on average and by at most 0.42, so close levels or spins may be in the wrong order, and 14 of the 60 came out metastable or at or beyond a band's edge. Against 18 measured binding energies HSE06 missed by 0.21 eV on average and by at most 0.74, nearly always binding too strongly. Other functionals' values weren't checked against measurements. Levels in wide-gap oxides and nitrides are probably less sure, since they move with the share of exact exchange. The large cell moved about 95% of r²SCAN's levels and bindings by 0.09 eV or less, though it tends to move a layered host's further. Searching 61 defects again, with three times the random moves, found a lower state in HSE06 for 5 of them, by 0.2 to 0.5 eV, and at 7 of 183 stable charges.", "definitions": "The two parts are nearest neighbours of their kinds of site, and an interstitial lies beside its partner or on an atom beside it. A binding energy is the separate parts' energy less the pair's, so it's positive where they attract. At a fixed charge the parts share it in the cheapest way that their counted states allow, which may leave a hole (h⁺) or an electron (e⁻) to the crystal. At a given Fermi level each has its own stable charge, and electrons come and go at that level. A neutral defect is the lowest of its neutral state and its charged ones with their carriers given to the crystal, at the band's edge or self-trapped. Each charge has the lowest sites, shape and spin that were found for it, so a level may join states on unlike sites. Levels are thermodynamic. Stable charges, structures and unlabelled values are HSE06's. A level at or just beyond an edge is of a localised state, and may lie inside the real gap, above all where HSE06's is too narrow. Another functional's values are for the same charges, from its own valence band, and may lie outside its own gap. They're left out where no such state was obtained in it, or its lowest isn't counted. A state isn't counted if a carrier has over 30% of its weight spread on the far half of the atoms, so shallow, hydrogen-like levels are missing, and such a donor or acceptor shows as charged across the gap. Nor is one in which the host breaks down at an extreme charge, by joining its anions with more holes than the parts bring or by further atoms leaving their sites, though most that have a milder charge's shape do count, as do most pairs with v_O at +2. Such states weren't searched in full. A state's energy is its cell's less the perfect cell's, with its electrons exchanged at the valence band's top and no reservoir for its atoms. Its nearest atoms are in Å from its middle. An atom's moment is the spin in its share of the cell, which can be a neighbour's dangling bond's. A small v is a vacancy.", "notes_with_values_in_HSE06_unless_they_name_another_method": [], "band_gap_eV": {"HSE06": 3.14, "r2SCAN": 2.6}, "binding_energies": {"at_fixed_charge": [{"reaction": "Ge_Si(0) + V_Si(+1) → Ge_Si–V_Si(+1)", "binding_eV": {"HSE06": 0.02, "r2SCAN": 0.02, "r2SCAN_in_the_large_cell": 0.02}}, {"reaction": "Ge_Si(0) + V_Si(0) → Ge_Si–V_Si(0)", "binding_eV": {"HSE06": 0.01, "r2SCAN": 0.01, "r2SCAN_in_the_large_cell": 0.01}}, {"reaction": "Ge_Si(0) + V_Si(-1) → Ge_Si–V_Si(-1)", "binding_eV": {"HSE06": -0.03, "r2SCAN": -0.03, "r2SCAN_in_the_large_cell": -0.02}}], "by_fermi_level_in_HSE06": [{"fermi_level": "the valence band's top", "reaction": "Ge_Si(0) + V_Si(+1) → Ge_Si–V_Si(+1)", "binding_eV": {"HSE06": 0.02}}, {"fermi_level": "mid-gap", "reaction": "Ge_Si(0) + V_Si(0) → Ge_Si–V_Si(0)", "binding_eV": {"HSE06": 0.01}}, {"fermi_level": "the conduction band's bottom", "reaction": "Ge_Si(0) + V_Si(-1) → Ge_Si–V_Si(-1)", "binding_eV": {"HSE06": -0.03}}], "between_neutral_defects_in_HSE06": {"binding_eV": {"HSE06": 0.01}, "with_their_carriers_in_the_crystal": []}, "further_apart_in_r2SCAN": {"charge": 1, "about": "Some pairings beyond nearest neighbours, on the nearest pair's kinds of site, each relaxed once at its spin, with no search. A negative energy means that it's bound more strongly.", "pairings": [{"sites_apart_Å": 4.36, "energy_above_the_nearest_pair_eV": {"r2SCAN": 0.01}}]}}, "stable_charges_in_HSE06": [1, 0, -1], "charge_transition_levels": [{"transition": "(+1/0)", "above_valence_band_eV": {"HSE06": 1.08, "r2SCAN": 1.0, "r2SCAN_in_the_large_cell": 1.0}, "below_conduction_band_in_HSE06_eV": 2.06}, {"transition": "(0/-1)", "above_valence_band_eV": {"HSE06": 2.0, "r2SCAN": 1.8, "r2SCAN_in_the_large_cell": 1.79}, "below_conduction_band_in_HSE06_eV": 1.14}], "parts_alone": {"Ge_Si": {"stable_charges_in_HSE06": [0], "charge_transition_levels": []}, "V_Si": {"stable_charges_in_HSE06": [1, 0, -1], "charge_transition_levels": [{"transition": "(+1/0)", "above_valence_band_eV": {"HSE06": 1.08, "r2SCAN": 0.99, "r2SCAN_in_the_large_cell": 0.99}, "below_conduction_band_in_HSE06_eV": 2.06}, {"transition": "(0/-1)", "above_valence_band_eV": {"HSE06": 1.96, "r2SCAN": 1.76, "r2SCAN_in_the_large_cell": 1.76}, "below_conduction_band_in_HSE06_eV": 1.18}]}}, "states": [{"method": "HSE06, with r²SCAN's change to the finer mesh in its energy", "charge": 1, "stable_for_fermi_levels_eV": [0.0, 1.08], "net_spin_μB": 0, "structure": "One Ge lies on a 4-fold site of Si, with 4 C at 1.94 to 1.99 Å. One V lies on a 4-fold site of Si, with 4 C at 1.91 Å. Those two atoms are 3.14 Å apart.", "energy_eV": {"HSE06": -5932.081}, "of_which_Kumagai_Oba_correction_eV": 0.26, "nearest_atoms": ["Ge 0.78 0.45 1.28", "V -0.78 -0.45 -1.28", "C -2.36 -1.36 -1.87", "C -0.84 -0.49 0.63", "C 0.80 -1.36 -1.87", "C -0.78 1.37 -1.87", "C 2.36 -0.48 0.63", "C 0.76 2.28 0.63", "C 0.76 0.44 3.24"], "next_state_found": {"method": "HSE06, with r²SCAN's change to the finer mesh in its energy", "higher_by_eV": {"HSE06": 0.04}, "net_spin_μB": 0, "structure": "One Ge lies on a 4-fold site of Si, with 4 C at 1.94 to 1.97 Å. One V lies on a 4-fold site of Si, with 4 C at 1.90 to 1.93 Å. Those two atoms are 3.11 Å apart."}}, {"method": "HSE06, with r²SCAN's change to the finer mesh in its energy", "charge": 0, "stable_for_fermi_levels_eV": [1.08, 2.0], "net_spin_μB": 1, "structure": "One Ge lies on a 4-fold site of Si, with 4 C at 1.95 to 1.97 Å. One V lies on a 4-fold site of Si, with 4 C at 1.95 to 1.98 Å. Those two atoms are 3.14 Å apart. Its largest moments, in μB, are 1.00 on V.", "energy_eV": {"HSE06": -5930.998}, "of_which_Kumagai_Oba_correction_eV": 0, "nearest_atoms": ["Ge -0.77 0.44 1.29", "V 0.77 -0.44 -1.29", "C 2.39 -1.38 -1.86", "C -0.78 2.29 0.65", "C -2.37 -0.47 0.65", "C 0.84 -0.48 0.69", "C 0.74 1.43 -1.88", "C -0.86 -1.36 -1.88", "C -0.77 0.45 3.26"], "next_state_found": {"method": "HSE06, with r²SCAN's change to the finer mesh in its energy", "higher_by_eV": {"HSE06": 0.05}, "net_spin_μB": 1, "structure": "One Ge lies on a 4-fold site of Si, with 4 C at 1.95 Å. One V lies on a 4-fold site of Si, with 4 C at 1.95 to 1.99 Å. Those two atoms are 3.10 Å apart. Its largest moments, in μB, are 1.00 on V."}}, {"method": "HSE06, with r²SCAN's change to the finer mesh in its energy", "charge": -1, "stable_for_fermi_levels_eV": [2.0, 3.14], "net_spin_μB": 2, "structure": "One Ge lies on a 4-fold site of Si, with 4 C at 1.92 to 1.97 Å. One V lies on a 4-fold site of Si, with 4 C at 2.02 to 2.04 Å. Those two atoms are 3.15 Å apart. Its largest moments, in μB, are 1.85 on V.", "energy_eV": {"HSE06": -5928.994}, "of_which_Kumagai_Oba_correction_eV": 0.069, "nearest_atoms": ["Ge 0.77 0.44 1.30", "V -0.77 -0.44 -1.30", "C -0.83 -0.48 0.74", "C 2.37 -0.47 0.65", "C 0.78 2.29 0.65", "C 0.78 0.45 3.27", "C 0.91 -1.40 -1.89", "C -2.44 -1.41 -1.90", "C -0.76 1.49 -1.89"], "next_state_found": {"method": "HSE06, with r²SCAN's change to the finer mesh in its energy", "higher_by_eV": {"HSE06": 0.05}, "net_spin_μB": 2, "structure": "One Ge lies on a 4-fold site of Si, with 4 C at 1.91 to 1.96 Å. One V lies on a 4-fold site of Si, with 4 C at 2.01 to 2.05 Å. Those two atoms are 3.10 Å apart. Its largest moments, in μB, are 1.85 on V."}}, {"method": "HSE06, with r²SCAN's change to the finer mesh in its energy", "charge": -2, "stable_for_fermi_levels_eV": null, "net_spin_μB": 3, "structure": "One Ge lies on a 4-fold site of Si, with 4 C at 1.91 to 1.97 Å. One V lies on a 4-fold site of Si, with 4 C at 2.01 to 2.07 Å. Those two atoms are 3.10 Å apart. Its largest moments, in μB, are 2.11 on V.", "energy_eV": {"HSE06": -5925.247}, "of_which_Kumagai_Oba_correction_eV": 0.425}], "search": {"charges_tried": [-3, -2, -1, 0, 1, 2, 3], "r2SCAN_relaxations_in_the_small_cell": 432, "r2SCAN_relaxations_in_the_main_cell": 29, "HSE06_relaxations": 12}, "host_crystal": {"lattice": "relaxed in r²SCAN", "primitive_cell_Å": ["3.0775 0.0000 0.0000", "-1.5388 2.6652 0.0000", "0.0000 0.0000 10.0765"], "atoms_Å": ["Si 0.0000 0.0000 10.0762", "Si 0.0000 0.0000 5.0380", "Si 0.0000 1.7768 2.5194", "Si 1.5388 0.8884 7.5577", "C 0.0000 0.0000 1.8885", "C 0.0000 0.0000 6.9268", "C 0.0000 1.7768 4.4143", "C 1.5388 0.8884 9.4526"], "static_permittivity_in_r2SCAN_xx_yy_zz": [9.7, 9.7, 10.4], "supercells": {"small": {"atoms": 96, "nearest_image_Å": 10.7}, "main": {"atoms": 160, "nearest_image_Å": 12.3, "matrix": [[0, 4, 0], [2, -1, -1], [-5, -2, 0]], "k_point": [0.188, 0.145, 0.25]}, "large": {"atoms": 320, "nearest_image_Å": 15.9}}}, "run_times": ["search of many r²SCAN relaxations, four at a time, in the small cell, 10 runs (96 atoms): 520 to 2,818 s each on 16 vCPUs (AMD EPYC).", "r²SCAN relaxation, in the main cell, 33 runs: 28 to 110 s each on 8 vCPUs (AMD EPYC, Intel Xeon).", "HSE06 band edges, in the primitive cell (8 atoms): 8 s on 32 vCPUs (AMD EPYC).", "r²SCAN band edges, in the primitive cell, 2 runs (8 atoms): 6 to 10 s each on 32 vCPUs (AMD EPYC).", "HSE06 relaxation, in the main cell, 13 runs: 5 to 13 s each on one H100.", "r²SCAN single point, in the main cell on 2×2×2 k-points, 31 runs: 33 to 155 s each on 16 vCPUs (AMD EPYC, Intel Xeon).", "r²SCAN single point, in the main cell, 12 runs: 19 to 79 s each on 8 vCPUs (AMD EPYC, Intel Xeon).", "r²SCAN relaxation, in the large cell: 31 s on 32 vCPUs (AMD EPYC).", "r²SCAN relaxation, in the large cell, 3 runs: 4 to 6 s each on one H100."]}